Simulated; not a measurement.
{"formula": "K2AgBi", "space_group": "Cmcm", "property": "large polarons", "method": {"name": "r²SCAN+rVV10, by Fröhlich's model and Feynman's solution of it, from the band masses, the Born charges and the vibrations at Γ, with the response to a field in r²SCAN", "program": "dft", "known_error": "In our tests on six simple semiconductors and halides, the electrons' coupling lay within 20% of the value that follows from measurements in five (listed by Devreese, arXiv:cond-mat/0004497) and was half of it in CuCl (whose measured phonon we took from memory), and holes, edges of d or f bands and compounds of Pb, Bi or Po weren't tested."}, "notes": ["Spin–orbit coupling is left out. Where an edge is made of the levels of Bi, other than s levels, it can change that carrier's mass severalfold, and the other values change with the mass.", "Masses are in electron masses, at the polar phonons' energy from each band edge, and α is the Fröhlich coupling. The model leaves out short-range forces, which can trap a carrier whatever its α.", "Here k is in the reciprocal vectors of the cell that is given.", "The remaining notes are on the crystal's structure and ground state.", "The gap in r²SCAN+rVV10 is typically 20 to 30% too narrow, by our tests.", "With spin–orbit coupling a gap in r²SCAN+rVV10 is usually too narrow, so it needn't be nearer the real one than the gap without."], "caution": "Some of these results are doubtful; see the notes after them.", "values": {"electron_frohlich_coupling": 0.716, "electron_polaron_binding_meV": 9.5, "electron_polaron_mass_m_e": 0.25, "hole_frohlich_coupling": 1.84, "hole_polaron_binding_meV": 25, "hole_polaron_mass_m_e": 2.1, "mean_longitudinal_polar_phonon_meV": 13}, "structure": {"cell": {"a": 10.543, "b": 8.387, "c": 6.286}, "sites": [["K", "8g", 0.1732, 0.3486, 0.25], ["Ag", "4a", 0, 0, 0], ["Bi", "4c", 0, 0.7271, 0.25]], "relaxed_in": "r²SCAN+rVV10", "starting_structure": "a measured one from the Crystallography Open Database"}, "ground_state": {"method": "r²SCAN+rVV10", "program": "dft", "energy_above_hull_meV_per_atom": 0, "magnetic_order": "none"}, "notes_on_the_results": {"notes": ["ε∞ is 7.53 and ε₀ is 11.6, and 1/ε∞ − 1/ε₀, as a mean over directions, is 0.0466. The longitudinal polar modes that screen most lie between 10 and 19 meV.", "Electrons, at Γ: the conductivity mass is 0.22, and α uses ⟨√m⟩² = 0.22. Summed over the polar modes, α is 0.72, and with a mean phonon of 13 meV the length √(ħ/2mω) is 36.2 Å. The polaron is bound by 9.5 meV, and its mass is 0.25.", "Holes, at the zone-boundary point k = (1, 0, 0): the conductivity mass is 1.5, and α uses ⟨√m⟩² = 1.5. Summed over the polar modes, α is 1.84, and with a mean phonon of 13 meV the length √(ħ/2mω) is 14.0 Å. The polaron is bound by 24.6 meV, and its mass is 2.1. Another valley at a point near k = (0.5, 0.5, 0.48), 0.12 eV further from the gap, is left out.", "With so narrow a calculated gap, ε∞ and a light band's mass can be far off, and the polarons' values with them.", "The remaining notes are on the crystal's structure and ground state.", "The crystal's relaxation began in space group C222_1 with 8 atoms in the primitive cell, and ended within 0.03 Å of the higher symmetry of space group Cmcm."]}, "run_times": {"this_property": ["r²SCAN+rVV10 finite-difference Γ-point phonons with their ground state (8 atoms, 105 k-points): 34 s on 16 vCPUs (AMD EPYC).", "r²SCAN DFPT permittivity and Born charges with their ground state (8 atoms, 105 k-points, further k-points of its own for the field's response): 48 s on 16 vCPUs (AMD EPYC).", "r²SCAN+rVV10 single point with band energies, 5 runs (8 atoms, 36 k-points): from 9 s (bands at 6 k-points) to 19 s (bands at 56 k-points) on 4 vCPUs (AMD EPYC), summing to 69 s.", "Together these used 26 vCPU-minutes."]}}